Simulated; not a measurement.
{"formula": "SrCa2H6", "space_group": "Immm", "property": "refractive index and optical absorption", "method": {"name": "r²SCAN by independent particles, moved to HSE06's gap, without excitons, local fields, phonons or spin–orbit coupling", "program": "dft", "known_error": "In our tests on 54 crystals with direct gaps over 1.2 eV, it missed the refractive index measured below the gap by 3% on average, while Abbe numbers were about a quarter too high, and absorption near the edge was often only half the measured."}, "notes": ["The onsets share the error of HSE06's gap. In our tests on 150 semiconductors to which it gave 1 to 4 eV, HSE06 missed the measured gap by 0.3 eV on average, and was up to about 1 eV too narrow in ionic ones.", "Coordinates of k are in the reciprocal axes of the conventional cell."], "structure": {"cell": {"a": 3.938, "b": 5.575, "c": 11.775}, "sites": [["Sr", "2a", 0, 0, 0], ["Ca", "4i", 0, 0, 0.3315], ["H", "4h", 0, 0.2348, 0.5], ["H", "8l", 0, 0.2576, 0.1722]], "relaxed_in": "r²SCAN", "starting_structure": "a calculated one from the Alexandria database"}, "values": {"refractive_index_at_long_wavelengths": 1.84, "electronic_permittivity": 3.4, "refractive_index_at_589_nm": 1.91, "birefringence_at_long_wavelengths": 0.002, "birefringence_at_589_nm": 0.003, "abbe_number": null, "onset_of_direct_absorption_at_1_per_μm_eV": 4.03, "onset_above_band_gap_eV": 2.71, "onset_of_direct_absorption_at_10_per_μm_eV": 4.31, "direct_absorption_at_589_nm_per_μm": 0, "efficiency_of_an_ideal_solar_cell_0.5_μm_thick_by_direct_absorption_percent": 0.2}, "ground_state": {"method": "r²SCAN", "program": "dft", "energy_above_hull_meV_per_atom": 39, "magnetic_order": "none"}, "notes_on_the_results": {"notes": ["Every transition is moved up by 0.56 eV, which makes the least direct gap 2.15 eV, as in HSE06. The band gap in HSE06 is 1.32 eV, and without phonons nothing is absorbed between the two.", "The transition across r²SCAN's least direct gap, at a point near k = (0, 0, 0.24), is forbidden or nearly so: its Kane energy 2|p|²/m is under 0.01 eV. The first transition at that point whose mean Kane energy is 1 eV or more lies 2.31 eV higher.", "Direct absorption that is under 1 per μm, but can still matter in a thick piece, begins at the least direct gap of 2.15 eV.", "The polarisations' onsets lie close together: their spread, from where one reaches 1 per μm to where all do, is 0.06 eV.", "Up to 9 eV, the mean ε₂, smoothed by 0.1 eV, has peaks of 5.2 at 5.7 eV and 3.0 at 7.6 eV.", "The mean index rises by 0.0544 from 656 to 486 nm, for an Abbe number of 16.8, which doesn't count, since the crystal absorbs at or near those wavelengths.", "Sunlight (AM1.5G) offers 35.5 mA/cm² above the band gap of 1.32 eV, of which a film 500 nm thick on a mirror, with no reflection at its front, absorbs 0.2 by direct transitions. With only the radiative loss of a perfect absorber with that gap, a film's efficiency would be 0.2%. With so indirect a gap a real film also absorbs with a phonon's help, as silicon does, and could be far more efficient.", "The remaining notes are on the crystal's structure and ground state.", "At its size, the gap in r²SCAN is typically 20 to 40% too narrow, by our tests, and can be under half the real one."]}, "run_times": {"this_property": ["HSE06 single point with band energies (9 atoms, 135 k-points, bands at 3 k-points): 13 s on 16 vCPUs (Intel Xeon).", "r²SCAN single point with independent-particle optics (9 atoms, 243 k-points, 62 bands, k·p interpolation between the k-points): 50 s on 4 vCPUs (Intel Xeon).", "r²SCAN single point with independent-particle optics (9 atoms, 243 k-points, 1 k-point for the optics, 29 empty bands): 11 s on 4 vCPUs (Intel Xeon).", "Together these used 7.5 vCPU-minutes."]}}